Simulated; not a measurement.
{"formula": "LaYZn2As2O2", "space_group": "P4mm", "property": "point defect", "of": {"defect": "Zr on Y's site"}, "method": {"name": "r²SCAN supercell at one k-point, searched from several starting structures in PBEsol, corrected for its size, and set against HSE06's band edges", "program": "VASP 6.6.1, with our DFT code for the band edges and the permittivity, and pydefect 0.10.1 for the correction"}, "notes": ["Charges from +1 to −1 were calculated, in a supercell of 64 atoms whose images lie 11.4 Å apart. There, at one mean-value k-point, away from Γ, VASP relaxed seven defect structures with PBEsol, and then, with r²SCAN, the best at each charge that the defect held. A relaxation stops, often at its first step in the second functional, once it is predicted to gain under 4 meV more in the first or 8 meV in the second, and that gain is counted. One that runs out of steps may have up to 50 meV left. The size correction (after Kumagai and Oba) uses a static permittivity of 19 to 28 by axis.", "O₂ is taken as no richer than at 1000 K and 1 bar, and all else is at 0 K.", "Only the nearest neighbours are listed, so longer bonds may be left out.", "The remaining notes are on the crystal's structure and ground state.", "The gap in r²SCAN is typically 20 to 30% too narrow, by our tests."], "caution": "Some of these results are doubtful; see the notes after them.", "values": {"host_band_gap_eV": 1.57, "stable_charges": [1, 0], "transition_levels": [{"charges": "+1/0", "above_valence_band_eV": 1.24, "below_conduction_band_eV": 0.33}], "formation_energy_with_fermi_level_at_valence_band_top_eV": {"+1": 0.08, "0": 1.33}, "formation_energy_with_fermi_level_in_mid_gap_eV": 0.87, "growth_for_these_energies": {"favours_the_defect": "most", "chemical_potentials_from_elements_at_0_K_eV": {"Zr": -2.31, "Y": -3.06}, "in_equilibrium_with": ["the phases into which the crystal would decompose, in its place", "solid LaZnAsO from the Materials Project", "solid YZnAsO from the Materials Project", "solid YAs from the Materials Project", "solid LaZn₁₃ from the Materials Project", "solid LaZn₃As₃ from the Materials Project", "solid Y₂Zr₄O₁₁ from our own calculations"]}, "unpaired_electrons": {"+1": 0, "0": 1}, "capture_of_a_carrier": {"charge_before": 0, "captures": "hole", "zero_phonon_line_eV": 1.24, "relaxation_energy_eV": 0.33, "mean_phonon_energy_meV": 55, "huang_rhys_factor": 6.1, "classical_barrier_to_nonradiative_capture_eV": 0.62, "emission_peak_if_radiative_eV": 0.91, "emission_width_at_300_K_eV": 0.36}}, "structure": {"cell": {"a": 4.014, "c": 9.005}, "sites": [["La", "1a", 0, 0, 0], ["Y", "1b", 0.5, 0.5, 0.2555], ["Zn", "2c", 0.5, 0, 0.6294], ["As", "1a", 0, 0, 0.456], ["As", "1b", 0.5, 0.5, 0.8042], ["O", "2c", 0.5, 0, 0.1415]], "relaxed_in": "r²SCAN", "starting_structure": "a calculated one from the Open Quantum Materials Database"}, "ground_state": {"method": "r²SCAN", "program": "our DFT code", "energy_above_hull_meV_per_atom": 10, "magnetic_order": "none"}, "notes_on_the_results": {"notes": ["Aligned by the mean electrostatic potential, HSE06's valence-band top lies 0.22 eV below r²SCAN's, and its conduction-band bottom 0.21 eV above r²SCAN's, whose gap is 1.14 eV with the supercell's settings. Unless it is said below, a deep level stays put while those edges move, so its depth changes by that edge's shift.", "At a charge of +1, it has 4 O at 2.08 Å, where Y had 4 O at 2.25 Å. At a charge of 0, with one unpaired electron and 74% of the atoms' spin on one Zr, it has 4 O at 2.11 Å, where Y had 4 O at 2.25 Å.", "These energies put the crystal 10 meV per atom above its competing phases of other formulas, which is within the functional's error, so it is taken as level with them, which narrows the chemical potentials' range or fixes them.", "At a charge of 0 the defect can capture a hole from the valence-band top, which frees 1.24 eV. The atoms then move, by 2.2 amu^½ Å in mass-weighted distance, and give 0.33 eV to phonons, so the emission peaks at 0.91 eV. Of that relaxation, 0.13 eV is the correction for the cell's size, mostly for the ions' polarisation beyond it. The motion and its forces are only those within the cell. By the forces that set off that motion, the phonons' mean energy is 55 meV, and so the Huang–Rhys factor is 6.1. That makes the band 0.32 eV wide at half its height in the cold, and 0.36 eV at 300 K. The two states' parabolas cross 0.62 eV up, which is the classical barrier to capture without light. Any error in HSE06's gap passes into these energies. Stiff modes rule the phonons' mean energy, so the Huang–Rhys factor is a lower bound. In our tests in GaN, this method's emission peaks were 0.15 to 0.9 eV too low.", "Where Zr has a partly filled d or f shell, its levels are less sure, since r²SCAN misplaces such a shell. At a charge of −1 the extra electrons spread widely from each of the search's usual starting structures that settled in PBEsol, whose conduction band lies too low. So two distorted starting structures were relaxed again at a k-point where that band lies 0.29 eV higher. None gave a settled structure with those electrons localised in the gap. A DX centre isn't ruled out."], "on_the_method": {"known_error": "Twenty donors' levels were 0.15 eV from measured ones on average, but the seven deeper than 0.1 eV were 0.4 off and the worst 1.4; formation energies were 0.5 eV off for Schottky and Frenkel pairs, nearly all in halides, and a like calculation of neutral oxygen vacancies was 0.8 eV off."}}, "run_times": {"this_property": ["Our DFT code, r²SCAN single point (8 atoms, 64 k-points): 22 s on 4 vCPUs (Intel Xeon).", "Our DFT code, HSE06 single point with band energies (8 atoms, 147 k-points, bands at 1 k-point): 1.8 min on 16 vCPUs (Intel Xeon).", "Our DFT code, r²SCAN single point with band energies (8 atoms, 128 k-points, bands at 4 k-points): 14 s on 4 vCPUs (Intel Xeon).", "Our DFT code, r²SCAN DFPT Γ-point phonons, permittivity and Born charges with their ground state (8 atoms, 144 k-points, 486-point k-mesh for the density and further k-points of its own for the field's response): 90 s on 16 vCPUs (Intel Xeon).", "pydefect, finite-size charge corrections, 12 runs: 1 to 4 s each on 4 vCPUs, summing to 30 s.", "Its runs, timed or not, include those on the perfect crystal, and any on an element, but not those behind its hull of competing phases."]}}